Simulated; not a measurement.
{"formula": "Fe3B", "space_group": "I-4", "property": "Bader charges", "method": {"name": "r²SCAN, with Bader's analysis of the density", "program": "our DFT code", "known_error": "In our tests on over 100 crystals, our DFT code's and VASP's mean charges of an element differed by 0.01 e in the median, and by about 0.3 e at most, in perchlorates, where our DFT code's match a calculation with all the electrons."}, "notes": ["Sites are numbered by element in the order of the structure's list, and are given only where an element's atoms differ by 0.05 e or more.", "A Bader charge is not an oxidation state: in a salt it's usually smaller, and in an alloy it also counts how the atoms share the space.", "Our own script averages the atoms' charges, and gives any maximum of the density on a bond between two like atoms of a non-metal or metalloid to those atoms.", "Electrons between the atoms, as in an electride, count as an atom's unless the density has a maximum there.", "The remaining notes are on the crystal's structure and ground state.", "A real form can lie above another if it is made at high pressure or temperature. DFT can also misrank two forms, as r²SCAN puts rutile above anatase, and hcp Co above bcc.", "r²SCAN puts the magnetic metals Cr, Fe and Co too low in energy beside many of their compounds, so one that has been made can seem unstable, most of all where that element is among its competing phases.", "r²SCAN can give a metal moments that are too large, or that the real one lacks, and can choose the wrong order."], "caution": "The crystal's structure or ground state is in some doubt; see the notes after the results.", "structure": {"cell": {"a": 8.605, "c": 4.268}, "sites": [["Fe", "8g", 0.0212, 0.1387, 0.2357], ["Fe", "8g", 0.0861, 0.6039, 1.0018], ["Fe", "8g", 0.1829, 0.7151, 0.511], ["B", "8g", 0.0346, 0.2069, 0.7329]], "relaxed_in": "r²SCAN", "starting_structure": "a calculated one from the Materials Project"}, "values": {"mean_charges_e": {"Fe": 0.28, "B": -0.84}, "charges_of_unlike_sites_e": {"Fe1": 0.37, "Fe2": 0.25, "Fe3": 0.22}, "mean_basin_volumes_Å3": {"Fe": 10.2, "B": 9.0}}, "ground_state": {"method": "r²SCAN", "program": "our DFT code", "energy_above_hull_meV_per_atom": 38, "magnetic_order": "ferromagnetic"}, "notes_on_the_results": {"notes": ["The remaining notes are on the crystal's structure and ground state.", "Another structure of this formula, one from the Materials Project in space group Pnma, lies 16 meV per atom below the crystal."]}, "run_times": {"this_property": ["Our DFT code, r²SCAN single point with Bader charges (16 atoms, 648 k-points, spin-polarised): 74 s on 16 vCPUs (AMD EPYC)."]}}